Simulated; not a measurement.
{"material": "amorphous SiO₂/largely crystalline HfO₂ with an oxide layer of 75% Ti and 25% Ga", "family": "dipole layers between amorphous silica and largely crystalline hafnia", "design": {"dopant": "Ga", "codopant": "Ti", "share": 75}, "added_cations_1e14_per_cm2": {"Ga": 1.81, "Ti": 5.44}, "method": "Learned potentials made this structure. NEP89 quenched the two films, and PET-MAD relaxed them, and then, with every mass set to 25 u, melted the middle of the stack at 5000 K, held it at 3200 K for 4.5 ps, cooled it to 1400 K in 9 ps and then to 100 K, and relaxed it. r²SCAN at 500 eV (PAW, Γ point, dipole correction) then relaxed it for up to 12 steps, towards 0.12 eV/Å. Atoms tagged 0 stayed where the potentials put them, and those tagged 2 moved as one body. The undoped stacks' and crystalline oxides' values were calculated beforehand in the DFT code, with the same PAW files. A threshold shift is the vacuum step of a blank, which is the same stack with a layer of HfO₂, less this stack's.", "check_against_measurements": "This method missed its check: for six elements, differences between mean shifts were 0.32 V off, where 0.25 was allowed and predicting no change gives 0.44. That supports a large change's direction, and not its size. The other quantities are unchecked. No measured shift was compared for Ga. Measured with Ti alone, in other stacks: about +0.25 V for 1 nm of its oxide (Maeng et al., Applied Physics Letters 96, 082905, 2010).", "limits": "There is no silicon channel, gate metal or fixed charge, and the layer was put at the interface by hand. The potentials have no explicit long-range electrostatics. PET-MAD's energies favour large dipoles more than r²SCAN's do, so it probably exaggerates differences between layers. The slab's free faces can set its gap. The melt's height is fixed by an assumed volume for each oxide, which the added thickness mostly repeats.", "note": "This is one small glass. Its step scatters from glass to glass by 0.6 to 1.2 V, depending on the layer, so only the mean of many is a prediction. A state's shares are as the DFT code divides it among the atoms, and another division would give other shares.", "zero_of_the_shifts": "The blank only adds HfO₂ to HfO₂, which should shift nothing, yet its vacuum step lies 0.26 ± 0.05 V from that of the stack with no layer, for an unknown cause. So the zero of these shifts is unsure by about that much, and those from the blank were mostly more negative than the measured ones.", "threshold_shift_of_all_cells_V": {"mean": 0.003, "standard_error": 0.065, "cells": 126, "mean_from_the_stack_with_no_layer": 0.259}, "r2SCAN": {"vacuum_step_hafnia_less_silica_eV": -2.412, "slab_gap_eV": 2.882, "highest_filled_state_shares": {"Si": 0.02, "O": 0.94, "Hf": 0.01, "Ti": 0.02, "Ga": 0.01}, "lowest_empty_state_shares": {"Si": 0.0, "O": 0.18, "Hf": 0.04, "Ti": 0.78, "Ga": 0.0}, "threshold_shift_V": 1.145, "largest_force_left_eV_per_angstrom": 0.106, "dopants": {"Ga": {"effective_coordination_number": 3.97, "oxygen_bond_angstrom": 1.846, "share_of_its_oxygens_on_Si": 0.38, "share_of_its_oxygens_on_Hf": 0.38}, "Ti": {"effective_coordination_number": 4.3, "oxygen_bond_angstrom": 1.865, "share_of_its_oxygens_on_Si": 0.21, "share_of_its_oxygens_on_Hf": 0.67}}, "Si_O_Si_bridges": 43, "oxygens_on_one_Si": 10, "O_O_bonds": 0}, "structure_from_the_learned_potentials": {"cell_angstrom": [10.5, 10.5, 29.0], "elements": "Si O Si O O O O O O Si O O Si O O O Si O O O Si O O O Si O O O O O Si O Si Si Si Si Si Si O O O O O Si Si O O O Si O O Si O Si Si O O Si O Si O O O O Si O O O O O Si O O O O Hf O O O O Hf O O Hf O Hf Hf O O O O O Hf O Hf O Hf O Hf Hf Hf O Hf O Hf O Hf O Hf O O Hf O O Hf O Hf O O O O O O Hf Hf Hf Hf O O O O Hf O O O O O O O O O Hf O O O Ti O Ti O O O Ti Ti O O O Ti O O O Ga Ti O O O O Ga", "tags": "11010110011110111000000011111010111100011100100100101001100110111001000112222112122212121111211211121212221122211211221112111221122222221111221211111111111111111111111", "positions_angstrom": [[0.43, 3.506, 11.148], [7.837, 2.789, 12.834], [9.562, 9.841, 6.586], [8.323, 5.684, 12.778], [8.583, 8.67, 5.978], [1.676, 4.28, 11.902], [2.423, 0.818, 12.814], [3.155, 3.699, 8.141], [9.185, 4.072, 5.881], [3.707, 1.303, 13.694], [2.742, 10.058, 10.572], [8.811, 0.474, 15.088], [7.812, 7.965, 9.76], [2.905, 9.26, 7.873], [4.161, 8.1, 9.868], [6.077, 3.034, 10.39], [2.784, 8.871, 9.462], [1.441, 1.63, 7.576], [7.373, 2.01, 6.06], [2.531, 6.176, 7.591], [7.741, 3.559, 6.512], [5.068, 5.57, 7.87], [2.299, 7.861, 5.65], [6.284, 1.317, 8.332], [2.006, 9.971, 12.041], [1.094, 2.931, 9.802], [9.216, 8.779, 9.86], [4.468, 4.343, 12.183], [9.585, 8.815, 13.915], [8.574, 0.166, 7.602], [8.403, 9.951, 13.846], [7.752, 3.458, 8.167], [5.129, 8.259, 11.192], [7.106, 2.414, 9.291], [4.927, 2.854, 11.502], [8.679, 1.782, 11.874], [7.122, 0.737, 7.075], [2.515, 6.272, 5.973], [0.587, 4.054, 7.596], [4.956, 1.783, 12.691], [8.481, 0.291, 12.463], [3.292, 5.419, 10.017], [2.121, 0.061, 5.672], [1.067, 1.28, 6.007], [9.108, 5.963, 11.415], [4.037, 5.784, 5.496], [10.129, 0.573, 5.673], [1.37, 8.074, 9.72], [3.575, 5.255, 8.425], [0.416, 9.106, 7.097], [6.098, 5.227, 14.571], [7.108, 8.424, 6.676], [9.794, 4.602, 10.86], [5.492, 5.781, 6.31], [1.964, 9.177, 6.547], [6.637, 8.573, 10.67], [4.705, 9.409, 12.225], [1.657, 3.068, 8.313], [7.347, 8.009, 8.236], [3.125, 4.312, 11.188], [8.106, 6.444, 10.229], [6.373, 9.893, 6.517], [5.076, 6.862, 12.028], [3.522, 2.799, 10.676], [0.08, 8.44, 10.665], [0.985, 2.749, 5.298], [1.237, 5.369, 5.425], [8.244, 1.806, 10.287], [6.233, 7.219, 6.044], [6.572, 4.59, 5.984], [0.334, 4.105, 5.995], [7.776, 4.356, 19.826], [7.567, 9.523, 19.75], [2.397, 8.254, 21.881], [0.634, 3.321, 23.696], [4.146, 7.14, 22.168], [5.891, 5.734, 21.682], [0.609, 1.575, 19.898], [5.937, 1.592, 18.073], [7.65, 0.514, 23.633], [5.889, 0.18, 19.568], [4.142, 3.325, 23.695], [0.64, 0.512, 23.639], [4.139, 1.889, 22.17], [0.581, 1.473, 16.411], [0.646, 7.138, 22.175], [9.564, 5.398, 19.481], [7.637, 3.323, 23.692], [6.032, 4.137, 18.204], [5.461, 6.7, 18.024], [9.168, 9.16, 17.794], [0.802, 6.75, 15.236], [9.388, 4.473, 23.269], [3.152, 5.428, 14.337], [5.868, 5.536, 19.625], [2.384, 0.477, 21.684], [9.285, 0.059, 19.6], [2.675, 9.375, 18.023], [7.68, 2.907, 18.346], [2.387, 4.472, 23.27], [0.575, 2.668, 18.037], [5.889, 3.005, 21.874], [0.824, 8.188, 17.995], [4.138, 5.764, 23.636], [0.635, 1.887, 22.167], [4.152, 8.572, 23.696], [7.392, 8.003, 18.068], [0.621, 6.887, 20.038], [5.89, 4.474, 23.264], [7.645, 8.573, 23.694], [5.896, 8.257, 21.873], [4.332, 2.84, 18.283], [2.505, 6.944, 18.09], [9.388, 5.733, 21.689], [2.358, 5.651, 19.619], [4.195, 1.588, 20.033], [9.398, 9.725, 23.265], [9.399, 8.255, 21.881], [5.712, 9.18, 18.021], [0.668, 9.237, 16.163], [0.861, 4.32, 19.496], [0.65, 8.57, 23.702], [4.24, 4.08, 16.586], [2.426, 0.315, 19.522], [7.95, 4.272, 14.114], [7.641, 1.889, 22.163], [5.898, 9.722, 23.265], [7.647, 6.864, 19.746], [7.523, 6.469, 16.717], [5.893, 0.48, 21.682], [7.636, 5.766, 23.641], [7.645, 7.14, 22.169], [4.142, 0.514, 23.638], [2.387, 3.001, 21.884], [9.394, 0.48, 21.678], [2.382, 5.729, 21.686], [10.242, 2.282, 11.948], [4.147, 9.55, 19.94], [3.974, 4.378, 19.57], [9.427, 3.908, 17.985], [0.64, 5.762, 23.646], [2.397, 9.723, 23.27], [7.664, 1.597, 20.022], [9.388, 3.007, 21.876], [2.033, 8.771, 13.203], [4.728, 6.202, 13.685], [10.106, 6.454, 17.749], [2.837, 4.081, 15.431], [9.631, 4.432, 14.991], [4.741, 7.657, 14.66], [7.309, 3.728, 16.215], [9.898, 0.187, 16.451], [0.726, 8.313, 14.458], [0.627, 9.59, 19.465], [3.116, 2.572, 14.518], [0.453, 9.761, 11.533], [4.092, 8.225, 18.578], [4.138, 6.93, 20.094], [7.004, 9.306, 14.187], [1.391, 4.184, 16.694], [5.208, 9.32, 13.993], [6.242, 5.179, 16.472], [10.259, 7.123, 11.586], [2.549, 1.894, 18.139], [4.31, 0.226, 14.708], [9.188, 1.305, 17.983], [10.486, 5.4, 16.212]]}, "structure_after_r2SCAN": {"cell_angstrom": [10.5, 10.5, 29.0], "elements": "Si O Si O O O O O O Si O O Si O O O Si O O O Si O O O Si O O O O O Si O Si Si Si Si Si Si O O O O O Si Si O O O Si O O Si O Si Si O O Si O Si O O O O Si O O O O O Si O O O O Hf O O O O Hf O O Hf O Hf Hf O O O O O Hf O Hf O Hf O Hf Hf Hf O Hf O Hf O Hf O Hf O O Hf O O Hf O Hf O O O O O O Hf Hf Hf Hf O O O O Hf O O O O O O O O O Hf O O O Ti O Ti O O O Ti Ti O O O Ti O O O Ga Ti O O O O Ga", "tags": "11010110011110111000000011111010111100011100100100101001100110111001000112222112122212121111211211121212221122211211221112111221122222221111221211111111111111111111111", "positions_angstrom": [[0.532, 3.596, 11.161], [7.899, 2.889, 12.726], [9.562, 9.841, 6.586], [8.483, 5.841, 12.761], [8.583, 8.67, 5.978], [1.793, 4.305, 11.944], [2.532, 0.966, 12.781], [3.155, 3.699, 8.141], [9.185, 4.072, 5.881], [3.842, 1.4, 13.659], [2.878, 10.227, 10.496], [9.056, 0.787, 14.946], [7.947, 8.07, 9.708], [2.905, 9.26, 7.873], [4.303, 8.24, 9.858], [6.163, 3.081, 10.363], [2.907, 8.968, 9.462], [1.441, 1.63, 7.576], [7.373, 2.01, 6.06], [2.531, 6.176, 7.591], [7.741, 3.559, 6.512], [5.068, 5.57, 7.87], [2.299, 7.861, 5.65], [6.284, 1.317, 8.332], [2.123, 10.154, 11.942], [1.154, 2.97, 9.823], [9.367, 8.865, 9.749], [4.612, 4.433, 12.13], [9.724, 9.029, 13.918], [8.574, 0.166, 7.602], [8.543, 10.156, 13.837], [7.752, 3.458, 8.167], [5.325, 8.414, 11.131], [7.139, 2.409, 9.265], [5.039, 2.928, 11.487], [8.75, 1.86, 11.799], [7.122, 0.737, 7.075], [2.515, 6.272, 5.973], [0.587, 4.054, 7.596], [5.099, 1.851, 12.667], [8.543, 0.372, 12.394], [3.324, 5.467, 10.015], [2.121, 0.061, 5.672], [1.067, 1.28, 6.007], [9.259, 6.114, 11.396], [4.037, 5.784, 5.496], [10.129, 0.573, 5.673], [1.523, 8.16, 9.792], [3.575, 5.255, 8.425], [0.416, 9.106, 7.097], [6.366, 5.36, 14.421], [7.108, 8.424, 6.676], [9.971, 4.762, 10.858], [5.492, 5.781, 6.31], [1.964, 9.177, 6.547], [6.826, 8.766, 10.627], [4.907, 9.532, 12.196], [1.657, 3.068, 8.313], [7.347, 8.009, 8.236], [3.222, 4.365, 11.196], [8.241, 6.566, 10.222], [6.373, 9.893, 6.517], [5.347, 6.981, 11.911], [3.616, 2.853, 10.693], [0.195, 8.588, 10.634], [0.985, 2.749, 5.298], [1.237, 5.369, 5.425], [8.323, 1.829, 10.221], [6.233, 7.219, 6.044], [6.572, 4.59, 5.984], [0.334, 4.105, 5.995], [8.181, 4.639, 19.552], [7.969, 9.795, 19.486], [2.814, 8.536, 21.604], [1.052, 3.603, 23.419], [4.563, 7.422, 21.89], [6.309, 6.016, 21.405], [1.002, 1.841, 19.645], [6.327, 1.856, 17.806], [8.068, 0.796, 23.356], [6.298, 0.451, 19.29], [4.559, 3.607, 23.417], [1.058, 0.794, 23.362], [4.557, 2.171, 21.892], [1.0, 1.657, 16.17], [1.063, 7.42, 21.897], [9.981, 5.658, 19.222], [8.055, 3.605, 23.415], [6.401, 4.395, 17.99], [5.848, 6.932, 17.735], [9.56, 9.428, 17.551], [1.021, 6.887, 14.973], [9.806, 4.755, 22.992], [3.361, 5.623, 14.125], [6.281, 5.815, 19.366], [2.802, 0.759, 21.407], [9.682, 0.333, 19.331], [3.07, 9.638, 17.761], [8.07, 3.188, 18.064], [2.805, 4.754, 22.992], [0.953, 2.897, 17.769], [6.307, 3.287, 21.597], [1.233, 8.432, 17.746], [4.556, 6.046, 23.358], [1.053, 2.169, 21.89], [4.57, 8.854, 23.419], [7.811, 8.27, 17.793], [1.04, 7.166, 19.763], [6.308, 4.756, 22.986], [8.063, 8.855, 23.417], [6.314, 8.539, 21.595], [4.72, 3.108, 18.038], [2.915, 7.192, 17.813], [9.806, 6.015, 21.411], [2.768, 5.903, 19.345], [4.609, 1.858, 19.771], [9.816, 10.007, 22.988], [9.817, 8.537, 21.603], [6.125, 9.426, 17.762], [1.03, 9.418, 15.922], [1.264, 4.582, 19.248], [1.068, 8.852, 23.424], [4.549, 4.368, 16.396], [2.824, 0.581, 19.249], [8.21, 4.345, 14.002], [8.059, 2.171, 21.886], [6.316, 10.004, 22.987], [8.037, 7.153, 19.475], [7.926, 6.698, 16.466], [6.311, 0.762, 21.405], [8.054, 6.048, 23.364], [8.063, 7.422, 21.891], [4.56, 0.796, 23.36], [2.804, 3.283, 21.607], [9.812, 0.762, 21.4], [2.8, 6.011, 21.409], [10.297, 2.385, 11.937], [4.551, 9.827, 19.661], [4.371, 4.647, 19.338], [9.826, 4.176, 17.716], [1.057, 6.044, 23.369], [2.815, 10.005, 22.992], [8.069, 1.868, 19.752], [9.806, 3.289, 21.598], [2.222, 8.898, 13.023], [4.982, 6.333, 13.547], [10.475, 6.715, 17.501], [3.127, 4.298, 15.256], [9.958, 4.486, 14.781], [5.004, 7.751, 14.586], [7.632, 3.957, 16.045], [10.28, 0.405, 16.182], [0.915, 8.459, 14.252], [1.03, 9.869, 19.188], [3.344, 2.722, 14.458], [0.559, 9.947, 11.46], [4.491, 8.496, 18.297], [4.553, 7.214, 19.816], [7.166, 9.548, 14.328], [1.703, 4.437, 16.497], [5.392, 9.454, 13.96], [6.563, 5.484, 16.275], [10.354, 7.32, 11.611], [2.933, 2.17, 17.902], [4.398, 0.297, 14.67], [9.595, 1.574, 17.716], [10.722, 5.565, 15.981]]}, "run_times": ["melt and quench of 2 cells with the learned potential PET-MAD, 64 runs (167 atoms): 2,525 to 5,817 s each on 4 vCPUs (AMD EPYC, Intel Xeon).", "r²SCAN relaxation, 128 runs (167 atoms): 104 to 1,191 s each on 16 vCPUs (AMD EPYC, Intel Xeon).", "HSE06 single point, 4 runs (167 atoms): 773 to 1,158 s each on 16 vCPUs (Intel Xeon)."]}